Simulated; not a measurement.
{"formula": "Cs4CaPb3F12", "space_group": "Im-3m", "property": "Bader charges", "method": {"name": "r²SCAN, with Bader's analysis of the density", "program": "our DFT code", "known_error": "In our tests on over 100 crystals, our DFT code's and VASP's mean charges of an element differed by 0.01 e in the median, and by about 0.3 e at most, in perchlorates, where our DFT code's match a calculation with all the electrons."}, "notes": ["A Bader charge is not an oxidation state: in a salt it's usually smaller, and in an alloy it also counts how the atoms share the space.", "Our own script averages the atoms' charges, and gives any maximum of the density on a bond between two like atoms of a non-metal or metalloid to those atoms.", "The values leave out spin–orbit coupling.", "The remaining notes are on the crystal's structure and ground state.", "Without spin–orbit coupling, the gap in r²SCAN of a halide of Tl or Pb is typically about 10% too narrow.", "With spin–orbit coupling a gap in r²SCAN is usually too narrow, so it needn't be nearer the real one than the gap without."], "values": {"mean_charges_e": {"Cs": 0.92, "Ca": 1.67, "Pb": 1.58, "F": -0.84}, "mean_basin_volumes_Å3": {"Cs": 36.7, "Ca": 11.8, "Pb": 20.7, "F": 17.5}}, "structure": {"cell": {"a": 9.514}, "sites": [["Cs", "8c", 0.25, 0.25, 0.25], ["Ca", "2a", 0, 0, 0], ["Pb", "6b", 0, 0.5, 0.5], ["F", "12d", 0.25, 0, 0.5], ["F", "12e", 0.2391, 0, 0]], "relaxed_in": "r²SCAN", "starting_structure": "a calculated one from the Alexandria database"}, "ground_state": {"method": "r²SCAN", "program": "our DFT code", "energy_above_hull_meV_per_atom": 16, "magnetic_order": "none"}, "run_times": {"this_property": ["Our DFT code, r²SCAN single point with Bader charges (20 atoms, 5×5×5 k-mesh): 22 s on 4 vCPUs (Intel Xeon)."]}}